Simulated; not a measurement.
{"title": "The residual resistivity of Rh (fcc) with Ag on sites of Rh, 12.0 for each 100 of all its sites", "composition, at.%": {"Rh": 88.0, "Ag": 12.0}, "the perfect crystal": "Rh (fcc), Fm-3m (225)", "series": ["The residual resistivity of Rh (fcc) with Ag on sites of Rh", "The residual resistivity of Rh (fcc) with defects, about 12 for each 100 of all the crystal's sites", "The residual resistivity of metals with Ag on sites of the host, about 12 for each 100 of all the crystal's sites"], "method": "The Kubo–Greenwood formula, summed by our own script on the levels and velocities of plane-wave PAW DFT in VASP 6.6.1, in r²SCAN, PBEsol and LDA, all on structures that PBEsol relaxed at 400 eV on 2×2×2 k-points. Each method has one self-consistent run on each cell, on 8 other inequivalent k-points, at 400 eV, with a Gaussian smearing of 0.1 eV and the PBE PAW datasets Rh and Ag. The runs have no spin, and no moments were tried. A periodic cell conducts perfectly by itself, so each one's conductivity, as a mean over directions, was summed with an added scattering rate η of 0.1 to 0.5 eV (a Lorentzian's half width), and fitted to 1/(ρ + aη) + cη. The result is the cells' mean ρ, and the extrapolation is our own. The atoms are at rest, so it leaves out phonons, as well as grain boundaries, surfaces, spin–orbit coupling and localisation beyond the cell.", "structures found by": "Three supercells of different shapes each had 208 Rh sites. In each, 25 random Rh atoms were replaced by Ag. Each cell was shaken and relaxed on the learned potential PET-MAD, and PBEsol then relaxed its atoms and its cell. The disorder is frozen in, and wasn't annealed. We didn't calculate whether the crystal would hold so much, or would hold it in this form, so a real film may instead have other defects, clusters or a second phase.", "our tests": "We compared about 680 of our results with about 3 defects for each 100 sites, in PBEsol, with the dilute limit by another method and program, which they needn't match exactly. In hosts with ample carriers, about 530 defects with no spin gave a median of 0.99 times that limit, with four fifths between 0.78 and 1.22 times, and all between 0.3 and 2.5. Another 70 weak scatterers, whose limit is under 5 µΩ·cm, gave 0.8 to 2.3 times, and 34 that were run with spin 0.2 to 1.9. In semimetals and other hosts with few carriers, 46 gave 0.1 to 3.3 times. That leaves out the cases that we call unresolved and ten whose guests lay in another place, and no larger amount was compared. The functionals share these errors, so their spread is no bound on them.", "lab check": "This method narrowly passed its lab check on crystals. r²SCAN (or PBEsol, for three with moments) was off by a factor of 1.32 on average, where our limit for passing is 1.35, against the measured residual resistivities of 21 crystals with 2 to 26% of vacancies or solutes. It gave 0.6 to 1.3 times the measured value, but 3.5 times for one nitride whose perfect crystal is unstable. It put in the right order all ten pairs that differ only in amount, and whose measured values differ by over 20%. None had interstitials or exchanged atoms, and none was of NiAl, TiN, Ru, Mo, Rh or Ir.", "results": {"r²SCAN": {"the residual resistivity, in µΩ·cm": 26.0, "the same from each cell alone, µΩ·cm": [25.8, 24.1, 28.1], "the same from η of 0.2 to 0.6 eV, µΩ·cm": 26.5, "the same for the perfect crystal, which should give zero, µΩ·cm": 0.3, "states at the Fermi level, per eV and atom": 1.3, "the perfect crystal's states there": 1.1}, "PBEsol": {"the residual resistivity, in µΩ·cm": 25.1, "the same from each cell alone, µΩ·cm": [25.0, 23.7, 26.6], "the same from η of 0.2 to 0.6 eV, µΩ·cm": 25.5, "the same for the perfect crystal, which should give zero, µΩ·cm": 0.3, "states at the Fermi level, per eV and atom": 1.3, "the perfect crystal's states there": 1.2}, "LDA": {"the residual resistivity, in µΩ·cm": 24.9, "the same from each cell alone, µΩ·cm": [24.7, 23.5, 26.4], "the same from η of 0.2 to 0.6 eV, µΩ·cm": 25.3, "the same for the perfect crystal, which should give zero, µΩ·cm": 0.3, "states at the Fermi level, per eV and atom": 1.3, "the perfect crystal's states there": 1.2}}, "the methods' range, as % of their mean": 4, "the resistivity over the number of defects for each 100 of all the sites, µΩ·cm": {"r²SCAN": 2.2, "PBEsol": 2.1, "LDA": 2.1}, "each element's rough share of the states at the Fermi level within the atoms' spheres, in r²SCAN, %": {"Rh": 96, "Ag": 4}, "the relaxed cells, in PBEsol": {"density, g/cm³": 12.4, "the perfect crystal's density, g/cm³": 12.7, "swelling over the perfect crystal with as many sites, % by volume (unsure by 0.5 points or more)": 2.7, "the largest principal strain of any cell against the perfect crystal, at equal volumes, % (unsure by up to 2 points)": 0.1, "rms move of the atoms from their sites, Å": 0.05, "shortest and typical distance from an atom of the first element to the nearest of the second, Å": {"Ag–Ag": [2.67, 2.7], "Ag–Rh": [2.66, 2.7], "Rh–Rh": [2.56, 2.63]}}, "the first cell": {"vectors, Å": [[3.814, -9.52, 9.521], [3.812, -7.612, -11.42], [13.335, 5.706, 0.0]], "atoms, Å": [["Rh", 17.15, -3.82, -9.51], ["Rh", 17.09, -5.75, -7.64], ["Rh", 17.13, -7.64, -5.7], ["Rh", 15.2, -11.35, -3.76], ["Rh", 17.13, -9.49, -3.81], ["Rh", 19.06, -7.61, -3.81], ["Rh", 17.16, -11.39, -1.96], ["Rh", 11.42, -5.76, -9.5], ["Rh", 13.41, -3.84, -9.48], ["Rh", 15.23, -1.91, -9.47], ["Rh", 9.53, -9.52, -7.6], ["Rh", 11.44, -7.61, -7.61], ["Rh", 13.37, -5.74, -7.6], ["Rh", 15.25, -3.82, -7.6], ["Rh", 9.53, -11.43, -5.7], ["Rh", 11.44, -9.51, -5.72], ["Rh", 13.33, -7.61, -5.7], ["Rh", 15.25, -5.73, -5.69], ["Rh", 17.04, -3.82, -5.68], ["Rh", 9.54, -13.32, -3.78], ["Rh", 11.43, -11.4, -3.82], ["Rh", 13.32, -9.51, -3.81], ["Rh", 15.23, -7.64, -3.84], ["Rh", 17.14, -5.72, -3.81], ["Rh", 9.49, -15.25, -1.96], ["Rh", 11.46, -13.3, -1.96], ["Rh", 13.28, -11.37, -1.93], ["Rh", 15.25, -9.46, -1.94], ["Rh", 17.15, -7.61, -1.89], ["Rh", 17.16, -9.49, 0.03], ["Rh", 19.06, -7.57, 0.04], ["Rh", 5.68, -7.62, -9.53], ["Rh", 9.44, -3.8, -9.52], ["Rh", 7.69, -7.61, -7.6], ["Rh", 9.54, -5.74, -7.59], ["Rh", 13.39, -1.9, -7.59], ["Rh", 15.23, -0.02, -7.65], ["Rh", 7.73, -9.53, -5.67], ["Rh", 9.53, -7.63, -5.7], ["Rh", 11.44, -5.76, -5.68], ["Rh", 13.37, -3.82, -5.69], ["Rh", 15.26, -1.89, -5.69], ["Rh", 7.65, -11.43, -3.81], ["Rh", 9.57, -9.52, -3.83], ["Rh", 11.44, -7.62, -3.8], ["Rh", 13.31, -5.72, -3.84], ["Rh", 15.22, -3.8, -3.81], ["Rh", 7.63, -13.28, -1.92], ["Rh", 9.57, -11.41, -1.93], ["Rh", 11.4, -9.5, -1.91], ["Rh", 13.31, -7.66, -1.9], ["Rh", 17.17, -3.82, -1.92], ["Rh", 7.65, -15.25, 0.03], ["Rh", 11.48, -11.38, 0.0], ["Rh", 13.31, -9.49, 0.01], ["Rh", 15.23, -7.66, 0.03], ["Rh", 17.16, -5.7, 0.03], ["Rh", 13.29, -11.4, 1.91], ["Rh", 15.28, -9.5, 1.91], ["Rh", 17.12, -7.61, 1.86], ["Rh", 3.75, -7.6, -7.64], ["Rh", 5.68, -5.74, -7.57], ["Rh", 7.66, -3.78, -7.55], ["Rh", 7.68, -5.7, -5.75], ["Rh", 9.53, -3.8, -5.69], ["Rh", 11.48, -1.9, -5.7], ["Rh", 13.32, -0.03, -5.72], ["Rh", 5.7, -9.53, -3.77], ["Rh", 7.69, -7.62, -3.8], ["Rh", 9.53, -5.74, -3.83], ["Rh", 11.46, -3.82, -3.85], ["Rh", 13.35, -1.91, -3.82], ["Rh", 15.25, -0.02, -3.78], ["Rh", 5.68, -11.46, -1.91], ["Rh", 9.57, -7.57, -1.89], ["Rh", 11.48, -5.75, -1.9], ["Rh", 13.3, -3.8, -1.9], ["Rh", 15.2, -1.93, -1.91], ["Rh", 7.6, -11.43, 0.02], ["Rh", 9.55, -9.53, 0.04], ["Rh", 11.43, -7.61, 0.0], ["Rh", 13.31, -5.72, 0.03], ["Rh", 15.21, -3.81, 0.03], ["Rh", 7.62, -13.32, 1.9], ["Rh", 9.53, -11.39, 1.92], ["Rh", 11.41, -9.51, 1.87], ["Rh", 13.34, -7.59, 1.88], ["Rh", 15.25, -5.72, 1.88], ["Rh", 17.14, -3.84, 1.94], ["Rh", 15.3, -7.58, 3.81], ["Rh", 17.12, -5.7, 3.79], ["Rh", 3.77, -5.69, -5.74], ["Rh", 5.69, -3.78, -5.75], ["Rh", 7.58, -1.91, -5.69], ["Rh", 3.74, -7.65, -3.76], ["Rh", 7.65, -3.82, -3.9], ["Rh", 9.57, -1.93, -3.88], ["Rh", 11.51, 0.0, -3.81], ["Rh", 13.34, 1.92, -3.78], ["Rh", 5.72, -7.62, -1.9], ["Rh", 7.65, -5.78, -1.87], ["Rh", 11.53, -1.91, -1.94], ["Rh", 13.34, 0.0, -1.9], ["Rh", 5.71, -9.54, 0.04], ["Rh", 7.62, -7.6, 0.04], ["Rh", 9.54, -5.74, 0.05], ["Rh", 11.5, -3.84, 0.05], ["Rh", 13.33, -1.91, 0.01], ["Rh", 15.21, 0.01, 0.0], ["Rh", 5.73, -11.38, 1.89], ["Rh", 7.64, -9.51, 1.9], ["Rh", 9.53, -7.62, 1.92], ["Rh", 11.42, -5.72, 1.92], ["Rh", 13.33, -3.82, 1.93], ["Rh", 15.21, -1.91, 1.93], ["Rh", 7.63, -11.39, 3.8], ["Rh", 9.52, -9.53, 3.78], ["Rh", 11.43, -7.62, 3.76], ["Rh", 13.38, -5.75, 3.75], ["Rh", 15.24, -3.81, 3.74], ["Rh", 13.35, -7.58, 5.71], ["Rh", 15.24, -5.78, 5.72], ["Rh", 3.77, -3.77, -3.81], ["Rh", 5.67, -1.88, -3.88], ["Rh", 7.59, 0.02, -3.84], ["Rh", 3.75, -5.73, -1.89], ["Rh", 11.47, 1.89, -1.93], ["Rh", 13.37, 3.78, -1.9], ["Rh", 5.74, -5.74, 0.02], ["Rh", 7.59, -3.87, 0.11], ["Rh", 11.5, 0.02, 0.04], ["Rh", 13.37, 1.87, 0.01], ["Rh", 5.74, -7.62, 1.94], ["Rh", 7.61, -5.73, 1.92], ["Rh", 9.52, -3.83, 1.93], ["Rh", 11.46, -1.9, 1.94], ["Rh", 13.34, 0.0, 1.9], ["Rh", 5.74, -9.53, 3.77], ["Rh", 7.59, -7.61, 3.79], ["Rh", 9.5, -5.68, 3.75], ["Rh", 11.39, -3.78, 3.75], ["Rh", 13.34, -1.87, 3.79], ["Rh", 15.24, -0.03, 3.77], ["Rh", 5.74, -11.41, 5.74], ["Rh", 7.57, -9.54, 5.72], ["Rh", 15.25, -1.82, 5.71], ["Rh", 11.43, -7.67, 7.64], ["Rh", 13.38, -5.76, 7.62], ["Rh", 15.25, -3.8, 7.61], ["Rh", 1.93, -3.82, -1.91], ["Rh", 3.79, -1.88, -1.89], ["Rh", 5.68, -0.01, -1.89], ["Rh", 3.78, -3.83, 0.03], ["Rh", 5.69, -1.88, 0.07], ["Rh", 7.55, 0.06, 0.07], ["Rh", 9.54, 1.84, 0.03], ["Rh", 3.81, -5.69, 1.93], ["Rh", 5.71, -3.81, 1.9], ["Rh", 7.59, -1.91, 1.93], ["Rh", 9.53, 0.02, 1.94], ["Rh", 11.44, 1.86, 1.93], ["Rh", 3.81, -7.57, 3.78], ["Rh", 5.73, -5.72, 3.81], ["Rh", 7.62, -3.82, 3.8], ["Rh", 9.52, -1.9, 3.8], ["Rh", 11.42, -0.02, 3.82], ["Rh", 5.76, -7.59, 5.71], ["Rh", 7.6, -5.67, 5.72], ["Rh", 9.49, -3.78, 5.71], ["Rh", 11.4, -1.89, 5.7], ["Rh", 5.74, -9.52, 7.63], ["Rh", 7.59, -7.62, 7.65], ["Rh", 9.47, -5.67, 7.64], ["Rh", 1.9, -1.91, 0.02], ["Rh", 3.81, -0.04, -0.02], ["Rh", 5.7, 1.89, -0.03], ["Rh", 1.91, -3.84, 1.89], ["Rh", 3.82, -1.9, 1.89], ["Rh", 5.72, -0.03, 1.92], ["Rh", 3.88, -3.84, 3.78], ["Rh", 3.85, -5.74, 5.7], ["Rh", 3.84, -7.59, 7.61], ["Rh", 0.05, -0.01, -0.02], ["Ag", 15.25, -13.33, -1.89], ["Ag", 19.08, -9.52, -1.88], ["Ag", 15.25, -11.41, -0.01], ["Ag", 7.6, -5.73, -9.52], ["Ag", 5.73, -9.52, -7.61], ["Ag", 11.43, -3.81, -7.62], ["Ag", 5.73, -11.41, -5.73], ["Ag", 15.22, -5.72, -1.89], ["Ag", 9.56, -13.31, 0.0], ["Ag", 5.71, -7.65, -5.69], ["Ag", 7.64, -9.52, -1.88], ["Ag", 13.36, -9.5, 3.81], ["Ag", 5.71, -5.71, -3.82], ["Ag", 9.54, -3.83, -1.9], ["Ag", 17.14, -3.79, 5.69], ["Ag", 19.02, -7.61, 3.79], ["Ag", 5.72, -3.81, -1.9], ["Ag", 7.6, -1.91, -1.9], ["Ag", 9.55, -0.03, -1.92], ["Ag", 3.8, -7.62, 0.03], ["Ag", 9.54, -1.9, 0.02], ["Ag", 9.49, -7.6, 5.7], ["Ag", 11.42, -5.7, 5.72], ["Ag", 13.35, -3.81, 5.7], ["Ag", 11.45, 3.8, 0.0]]}, "run_times": ["relaxations with the learned potential PET-MAD, and not DFT, 4 runs (208 atoms): 17 to 39 s each on 4 vCPUs (AMD EPYC, Intel Xeon).", "PBEsol relaxation, in VASP, 4 runs (208 atoms): 1,520 to 4,361 s each on 32 vCPUs (AMD EPYC, Intel Xeon).", "r²SCAN single point with optical matrix elements, in VASP, 6 runs (208 atoms): 2,583 to 5,563 s each on 32 vCPUs (AMD EPYC, Intel Xeon).", "PBEsol single point with optical matrix elements, in VASP, 6 runs (208 atoms): 1,540 to 3,577 s each on 32 vCPUs (AMD EPYC, Intel Xeon).", "LDA single point with optical matrix elements, in VASP, 6 runs (208 atoms): 1,987 to 5,815 s each on 32 vCPUs (AMD EPYC)."]}